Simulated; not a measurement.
{"formula": "La3Ni7Al2", "space_group": "R-3m", "property": "optical response and colour of a metal", "method": {"name": "r²SCAN", "program": "dft", "known_error": "In our tests on 21 metals, its reflectance near 633 nm missed the measured one by 4 percentage points in the median, but by 19 to 28 in copper, TiN and AuAl₂, and in an earlier test by 38 in VN."}, "notes": ["The spectrum is that of independent particles, without local fields or spin–orbit coupling. The free electrons' damping isn't calculated, but taken as 0.1 eV. The transitions between bands are smeared by 0.1 eV, and their lifetimes, which would smooth peaks and dips, are left out.", "A reflectance is a flat surface's at normal incidence, and the colour is that of its mirror reflection in daylight. They and ε are means over polarisations. The film is free-standing and has that mean ε, and the sunlight is AM1.5G. The sphere is far smaller than the wavelength, and a value for a range is a mean over photon energy.", "r²SCAN misplaces the f levels of La, so the transitions from or to them are unreliable.", "The lowest plasmon is taken as the first energy at which ε₁ rises through zero with an ε₂ under 2, or under 5 if that zero is sharp. The strongest peak of energy loss can lie far higher. Over 8 eV ε₁ often grazes zero, so the plasmon can be many eV wide, and another zero could have counted. Its energy hasn't been tested against measurement."], "values": {"unscreened_plasma_energy_of_free_electrons_eV": 2.81, "least_unscreened_plasma_energy_over_polarisations_eV": 2.43, "polarisation_of_plasmon_and_onset": "along c", "lowest_plasmon_eV": 12.58, "interband_onset_eV": null, "reflectance_percent": {"450 nm": 54, "550 nm": 55, "633 nm": 58, "650 nm": 58}, "permittivity_at_633_nm": {"ε1": -3.1, "ε2": 22}, "interband_ε2": {"0.5 eV": 81, "0.75 eV": 59, "1 eV": 45, "1.25 eV": 38, "1.5 eV": 34, "2 eV": 21, "3 eV": 15, "5 eV": 7.7}, "plasmonic_quality_−ε1/ε2_at_633_nm": 0.14, "colour_CIELAB": {"L*": 79, "a*": 2, "b*": 2, "C*": 2}, "sunlight_absorbed_by_an_opaque_piece_percent": 39, "daylight_through_a_10_nm_film_percent": 23, "width_of_hyperbolic_range_eV": 0.0, "absorption_of_a_small_sphere_in_water_um2_per_um3": {"400 to 700 nm": 15, "700 to 1350 nm": 4.1}, "mean_interband_ε2_from_800_to_2500_nm": 49}, "structure": {"cell": {"a": 5.259, "c": 24.019}, "sites": [["La", "3a", 0, 0, 0], ["La", "6c", 0, 0, 0.143], ["Ni", "3b", 0, 0, 0.5], ["Ni", "18h", 0.1591, 0.8409, 0.4135], ["Al", "6c", 0, 0, 0.3295]], "relaxed_in": "r²SCAN", "starting_structure": "a calculated one from the Alexandria database"}, "ground_state": {"method": "r²SCAN", "program": "dft", "energy_above_hull_meV_per_atom": 35, "magnetic_order": "none"}, "notes_on_the_results": {"notes": ["The free electrons' plasma energy is 2.81 eV (2.4 across c and 3.5 along c). The plasmon is given for light polarised along c, where the crystal conducts best. With the transitions between bands, the lowest plasmon lies at 12.58 eV, where that polarisation's ε₁ rises through zero and ε₂, with the free electrons' part, is 1.2.", "For light polarised along c, the ε₂ of the transitions between bands is already over 1 at 0.3 eV, the lowest energy that is looked at, so no onset is given. A clear window, in which it stays under 1 just above the plasmon, is looked for only where the plasmon lies under 5 eV.", "At 633 nm, depending on the polarisation, it reflects 56% across c and 61% along c, a contrast of 5 points.", "The absorption of a small sphere of it in water has no strong, clear peak between 0.5 and 5 eV, but rises to 70 μm² per μm³ by 5 eV. The sphere's plasmon needs ε₁ near −3.5 and a small ε₂.", "From 0.78 eV to 1.41 eV, ε₁ is negative for one polarisation and positive for another, and that is the widest of several such stretches. But to count as hyperbolic it has to be larger in size than ε₂ in both, and no such range is 0.05 eV wide. Within that stretch it comes nearest at 1.16 eV, where ε is 8.4 + 39i across c and −16 + 40i along c."]}, "run_times": {"this_property": ["r²SCAN single point with independent-particle optics (12 atoms, 320 k-points, 214 bands, k·p interpolation between the k-points): 2.5 min on 4 vCPUs (Intel Xeon)."]}}